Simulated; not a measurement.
{"formula": "NdHoGeCl2", "space_group": "P3m1", "property": "effective masses", "method": {"name": "r²SCAN+rVV10 without spin–orbit coupling or phonons, as the bare bands' conductivity masses, averaged over each edge's carriers at 300 K", "program": "Our DFT code and BoltzTraP2 26.3.1"}, "notes": ["A carrier's mass is the harmonic mean over directions.", "The distance to the next band is the least at one k-point, among the states within 0.1 eV of the edge.", "Real 4f levels, which are left out, can lie within the gap, and then take the place of a band edge.", "Spin–orbit coupling splits a degenerate valence top, and can make the holes' density-of-states mass lighter.", "The remaining notes are on the crystal's structure and ground state.", "Nd and Ho are calculated as trivalent, with their 4f electrons held in the core, so those moments and levels are left out. Their PAW files are pslibrary's, regenerated with an added f projector that was set by agreement with VASP.", "Nd is really divalent in salts such as its diiodide, but is held trivalent here. So this crystal may really lie above a mixture that holds Nd²⁺."], "caution": "Some of these results are doubtful; see the notes after them.", "values": {"electron_mass_mₑ": 0.29, "electron_masses_by_direction_mₑ": {"in the ab plane": 0.22, "along c": 0.88}, "electron_density_of_states_mass_mₑ": 0.97, "effective_density_of_conduction_states_at_300_K_per_cm3": 2.4e+19, "conduction_bottom_at": "M", "distance_to_the_next_conduction_band_eV": 2.42, "hole_mass_mₑ": 1.0, "hole_masses_by_direction_mₑ": {"in the ab plane": 0.7, "along c": 12}, "hole_density_of_states_mass_mₑ": 2.3, "effective_density_of_valence_states_at_300_K_per_cm3": 9e+19, "valence_top_at": "Γ", "distance_to_the_next_valence_band_eV": 0.0}, "structure": {"cell": {"a": 4.138, "c": 9.106}, "sites": [["Nd", "1a", 0, 0, 0], ["Ho", "1b", "1/3", "2/3", 0.3592], ["Ge", "1c", "2/3", "1/3", 0.1865], ["Cl", "1a", 0, 0, 0.5207], ["Cl", "1b", "1/3", "2/3", 0.821]], "relaxed_in": "r²SCAN+rVV10", "starting_structure": "a calculated one from the Open Quantum Materials Database"}, "ground_state": {"method": "r²SCAN+rVV10", "program": "our DFT code", "energy_above_hull_meV_per_atom": 16, "magnetic_order_without_4f_moments": "none"}, "notes_on_the_results": {"notes": ["Two bands meet at the valence top, to within 5 meV.", "The gap of these bands, 0.20 eV, is well under HSE06's, 0.39, so a light band's mass is probably too light.", "The remaining notes are on the crystal's structure and ground state.", "In r²SCAN+rVV10, a gap as narrow as this crystal's is often half the real one, or less."], "on_the_method": {"known_error": "These bands' gap is far from HSE06's, which our tests don't cover, and a light band's mass can then be off by a factor of two or more."}}, "run_times": {"this_property": ["Our DFT code, r²SCAN+rVV10 single point with band energies, 2 runs (5 atoms, 243 k-points): 10 s (bands at 1 k-point) and 15 s (bands at 54 k-points) on 4 vCPUs (Intel Xeon).", "Our DFT code, r²SCAN+rVV10 single point with band energies, 5 runs (5 atoms, 243 k-points): from 9 s (bands at 252 k-points) to 15 s (bands at 320 k-points) on 16 vCPUs, summing to 57 s.", "BoltzTraP2, band interpolation and Boltzmann transport (5 atoms, 3 bands, 736 irreducible k-points): 42 s on 4 vCPUs (AMD EPYC).", "Together these used 20 vCPU-minutes."]}}